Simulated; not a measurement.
{"formula": "Cs2MgSn3Se8", "space_group": "P2_12_12_1", "property": "the gap and the moments in a hybrid functional", "method": {"name": "a hybrid functional, starting from the crystal as relaxed in r²SCAN+rVV10", "program": "dft", "settings": {"hybrid": "r2SCAN0"}, "run_in": "r²SCAN0", "as_run": ["The DFT code calculated the crystal as relaxed in r²SCAN+rVV10, with no atom moved, in r²SCAN0, which has 25% exact exchange at every range, with the rest of exchange and correlation from r²SCAN."], "in_general": "Bands and any moments are made self-consistent in the hybrid from the ground state's magnetic order, with atoms held and without spin–orbit coupling. The less a crystal screens, the more exact exchange it needs. In our tests against 125 nonmagnetic solids' measured gaps, HSE06 was mostly nearer where PBE0 gave under 5 eV, which averaged 0.5 too wide. PBE0 was nearer above. Beyond 6.5 eV both fell short. The DFT code gives the levels and the moments, and our own scripts find the band edges among them."}, "notes": ["The DFT code calculated the crystal as relaxed in r²SCAN+rVV10, with no atom moved, in r²SCAN0, which has 25% exact exchange at every range, with the rest of exchange and correlation from r²SCAN."], "values": {"band_gap_by_r²SCAN0_in_eV": 3.03}, "structure": {"cell": {"a": 7.93, "b": 12.675, "c": 18.502}, "sites": [["Cs", "4a", 0.2426, 0.1835, 0.1545], ["Cs", "4a", 0.2483, 0.8753, 0.0524], ["Mg", "4a", 0.0171, 0.998, 0.3459], ["Sn", "4a", 0.0043, 0.4822, 0.6525], ["Sn", "4a", 0.232, 0.4289, 0.9848], ["Sn", "4a", 0.2392, 0.4443, 0.3209], ["Se", "4a", 0.0104, 0.1166, 0.9529], ["Se", "4a", 0.0144, 0.1114, 0.739], ["Se", "4a", 0.0268, 0.8791, 0.2329], ["Se", "4a", 0.035, 0.8737, 0.4564], ["Se", "4a", 0.2338, 0.6254, 0.1571], ["Se", "4a", 0.2379, 0.6258, 0.9519], ["Se", "4a", 0.2466, 0.8637, 0.85], ["Se", "4a", 0.2483, 0.6416, 0.3548]], "relaxed_in": "r²SCAN+rVV10", "starting_structure": "a measured one from the Crystallography Open Database"}, "notes_on_the_results": {"notes": ["Band gap (r²SCAN0): 3.03 eV, direct, at Γ. r²SCAN+rVV10's own gap is 1.65 eV, and direct."]}, "run_times": {"this_calculation": ["r²SCAN0 single point with band energies (56 atoms, 4 k-points, bands at 1 k-point): 2.2 min on 32 vCPUs (AMD EPYC)."]}}